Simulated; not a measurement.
{"formula": "CmBr2F", "space_group": "R3m", "property": "relaxed structure and formation energy", "method": {"name": "r²SCAN+rVV10", "program": "dft", "known_error": "On compounds of Pa to Cm in our tests, with or without rVV10, it missed over 50 measured formation enthalpies by 0.07 to 0.08 eV per atom and 147 volumes by 2.2% on average."}, "notes": ["DFT took every step of the relaxation. No distortion of lower symmetry was looked for, except any that an order of spins or orbitals brings, so the crystal may be unstable against one.", "The values with spin–orbit coupling rest on a further run, with no atom moved and the spins started along c. All the others leave it out. With Pa to Cm we haven't tested the coupling's effect on the formation energy against measurement, and it can differ much between functionals and between programs.", "The hull is built from a list of measured and predicted phases of these elements, in the same method. Most of those were relaxed by a learned potential and then loosely by DFT, which in a few left the potential's cell as it was.", "In our tests the cohesive energies of Th to Cm missed by up to 1 eV per atom.", "The density takes Cm's mass number as 247.", "A label such as Br1 counts that element's sites, in the structure's order.", "Nearly all the compounds of Cm from which the hull is built are copies of like elements' compounds, so a missing competing phase is likelier than usual.", "Curium has no stable isotope, so this crystal is radioactive.", "The gap of a halide in r²SCAN+rVV10 is typically 25 to 35% too narrow, by our tests.", "With spin–orbit coupling a gap in r²SCAN+rVV10 is usually too narrow, so it needn't be nearer the real one than the gap without.", "r²SCAN+rVV10 can choose the wrong magnetic order, or give one to a crystal that really has none."], "caution": "Some of these results are doubtful; see the notes after them.", "structure": {"cell": {"a": 4.087, "c": 20.923}, "sites": [["Cm", "3a", 0, 0, 0], ["Br", "3a", 0, 0, 0.2409], ["Br", "3a", 0, 0, 0.4258], ["F", "3a", 0, 0, 0.6666]], "relaxed_in": "r²SCAN+rVV10", "before_relaxation": {"source": "a guess, made by putting other elements into another crystal's structure, with its cell estimated from like compounds, by learned potentials and a fit to DFT's volumes", "space_group": "Cm", "cell": {"a": 7.013, "b": 4.049, "c": 7.861, "beta": 106.59}, "sites": [["Cm", "2a", 0, 0, 0], ["Br", "2a", 0.2516, 0, 0.7441], ["Br", "2a", 0.4152, 0, 0.2559], ["F", "2a", 0.6667, 0, 1]]}}, "values": {"formation_energy_eV_per_atom": -2.828, "energy_above_hull_meV_per_atom": 0, "cohesive_energy_eV_per_atom": 4.82, "band_gap_eV": 3.52, "gap_is_direct": false, "least_direct_gap_eV": 3.77, "density_g_per_cm3": 7.01, "volume_Å3_per_atom": 25.22, "magnetic_order": "ferromagnetic", "kind_of_order_is_decided_in_this_method": false, "net_moment_μB_per_formula_unit": 7.0, "formation_energy_with_spin_orbit_eV_per_atom": -2.799, "band_gap_with_spin_orbit_eV": 3.1, "dimensions_of_bonding": 2, "is_polar": true, "nearest_neighbours_Å": {"Cm–F": 2.36, "Cm–Br": 3.05}, "neighbours": {"Cm": "3 F at 2.36 Å and 6 Br at 3.05 Å", "Br1": "3 Cm at 3.05 Å", "Br2": "3 Cm at 3.05 Å", "F": "3 Cm at 2.36 Å"}, "lowest_mixture_of_other_formulas": [{"formula": "CmBr3", "space_group": "Cmcm", "share_of_atoms": 0.667, "formation_energy_eV_per_atom": -2.057, "structure_is_by_analogy": true}, {"formula": "CmF3", "space_group": "P-3c1", "share_of_atoms": 0.333, "formation_energy_eV_per_atom": -4.319, "structure_is_by_analogy": true}], "energy_above_that_mixture_meV_per_atom": -17}, "notes_on_the_results": {"notes": ["Another state ties with parallel spins, which are shown by convention.", "The lowest orders that were compared lie within 1 meV per magnetic atom of each other, so in this method the crystal would order only below about 10 K, if at all, unless other pairs of spins couple more strongly.", "The crystal's relaxation began in space group Cm with 4 atoms in the primitive cell, and ended within 0.03 Å of the higher symmetry of space group R3m.", "Through its 6 Br and 3 F, Cm shares faces with 6 Cm.", "The strongest bonds, judged by their lengths, form layers, and the shortest contact between those is Br–Br at 3.90 Å.", "The formation energy is relative to antiferromagnetic distorted double hcp Cm, solid Br₂ and F₂ molecules.", "No other structure of this formula was found to lie lower.", "The magnetic order is undecided, since the lowest states are too close to rank with confidence.", "The gap depends on the order: in r²SCAN+rVV10 and on the same k-points, another state, with opposed spins and no net moment, has a gap that is 0.14 eV wider.", "The band gap runs from the top of the valence bands at Γ in the majority spin to the bottom of the conduction bands at the zone-boundary point k = (0, 0.5, 1) in the other. The least direct gap within one spin lies at a point near k = (0.07, 0.01, 0). Here k is in the reciprocal axes of the conventional cell."]}, "run_times": {"relaxation_and_ground_state": ["r²SCAN+rVV10 single point, 14 runs (spin-polarised): from 10 s (8 atoms, 50 k-points, light settings) to 53 s (4 atoms, 196 k-points, light settings) on 4 vCPUs, summing to 5.9 min.", "r²SCAN+rVV10 single point, 5 runs (spin-polarised, light settings): from 8 s (16 atoms, 18 k-points) to 21 s (16 atoms, 16 k-points) on 16 vCPUs, summing to 68 s.", "r²SCAN+rVV10 relaxation, 2 runs (4 atoms, spin-polarised): 58 s (96 k-points, 2 steps) and 5.0 min (100 k-points, 11 steps) on 4 vCPUs (Intel Xeon).", "r²SCAN+rVV10 relaxation, 6 runs (spin-polarised): from 22 s (8 atoms, 50 k-points, 2 steps) to 4.4 min (16 atoms, 36 k-points, 11 steps) on 16 vCPUs, summing to 8.4 min.", "r²SCAN+rVV10 single point with band energies, 4 runs (4 atoms, 512 k-points, spin-polarised): from 17 s (bands at 15 k-points) to 41 s (bands at 161 k-points) on 16 vCPUs, summing to 1.7 min.", "r²SCAN+rVV10 single point with band energies (4 atoms, 64 k-points, bands at 15 k-points, spin-polarised): 30 s on 4 vCPUs (Intel Xeon).", "r²SCAN+rVV10+SOC single point with band energies (4 atoms, 64 k-points, bands at 15 k-points): 1.7 min on 4 vCPUs (Intel Xeon).", "r²SCAN+rVV10+SOC single point with band energies (4 atoms, 64 k-points, with a search for the band edges over many further k-points): 66 s on 16 vCPUs (Intel Xeon).", "Together these used 4.2 vCPU-hours."]}}